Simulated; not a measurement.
{"formula": "BaLaCuCmO5", "space_group": "Cmmm", "property": "relaxed structure and formation energy", "method": {"name": "r²SCAN+U (U = 3 eV on Cu)", "program": "dft", "known_error": "On oxides, oxysalts and halides of mono- and divalent Cu in our tests, each left out of the fit of its elements' energies, it missed measured formation enthalpies by 0.02 eV per atom on average."}, "notes": ["DFT took every step of the relaxation. No distortion of lower symmetry was looked for, except any that an order of spins or orbitals brings, so the crystal may be unstable against one.", "The values with spin–orbit coupling rest on a further run, with no atom moved and the spins started along c. All the others leave it out. With Pa to Cm we haven't tested the coupling's effect on the formation energy against measurement, and it can differ much between functionals and between programs.", "The hull is built from a list of measured and predicted phases of these elements, in the same method. Most of those were relaxed by a learned potential and then loosely by DFT, which in a few left the potential's cell as it was.", "The energies of the metals with a U, and of O₂, F₂ and Cl₂, each have a shift that is fitted to measured formation enthalpies.", "The density takes Cm's mass number as 247.", "A label such as Cu1 counts that element's sites, in the structure's order.", "Our list of phases has no other structure of this formula, so none was compared.", "Nearly all the compounds of Cm from which the hull is built are copies of like elements' compounds, so a missing competing phase is likelier than usual.", "Curium has no stable isotope, so this crystal is radioactive.", "Its gap is called direct or indirect in the zone of the magnetic cell, which is twice as large as the crystal's primitive cell and folds its bands.", "In our tests on ten oxides and oxychlorides of divalent Cu, the gap in r²SCAN with a U missed measured ones by 0.4 eV on average, and was from 1.0 too narrow to 0.4 too wide.", "With spin–orbit coupling a gap in r²SCAN+U is usually too narrow, so it needn't be nearer the real one than the gap without.", "r²SCAN+U can choose the wrong magnetic order, or give one to a crystal that really has none."], "caution": "Some of these results are doubtful; see the notes after them.", "structure": {"cell": {"a": 9.487, "b": 9.606, "c": 5.847}, "sites": [["Ba", "4e", 0.25, 0.25, 0], ["La", "4j", 0, 0.1742, 0.5], ["Cu", "2a", 0, 0, 0], ["Cu", "2b", 0.5, 0, 0], ["Cm", "4h", 0.3273, 0, 0.5], ["O", "4f", 0.25, 0.25, 0.5], ["O", "8n", 0, 0.363, 0.2416], ["O", "8o", 0.1436, 0, 0.2389]], "relaxed_in": "r²SCAN+U (U = 3 eV on Cu)", "before_relaxation": {"source": "a guess, made by putting other elements into another crystal's structure, with its cell estimated from like compounds, by learned potentials and a fit to DFT's volumes", "space_group": "Cmmm", "cell": {"a": 9.5, "b": 9.562, "c": 5.823}, "sites": [["Ba", "4e", 0.25, 0.25, 0], ["La", "4j", 0, 0.1749, 0.5], ["Cu", "2a", 0, 0, 0], ["Cu", "2b", 0.5, 0, 0], ["Cm", "4h", 0.3261, 0, 0.5], ["O", "4f", 0.25, 0.25, 0.5], ["O", "8n", 0, 0.3638, 0.2445], ["O", "8o", 0.1431, 0, 0.2404]]}}, "values": {"formation_energy_eV_per_atom": -2.909, "energy_above_hull_meV_per_atom": 6, "band_gap_eV": 1.73, "gap_is_direct": false, "least_direct_gap_eV": 1.77, "density_g_per_cm3": 8.31, "volume_Å3_per_atom": 14.8, "magnetic_order": "antiferromagnetic", "kind_of_order_is_decided_in_this_method": true, "net_moment_μB_per_formula_unit": 0.0, "formation_energy_with_spin_orbit_eV_per_atom": -2.902, "band_gap_with_spin_orbit_eV": 1.54, "dimensions_of_bonding": 3, "is_polar": false, "nearest_neighbours_Å": {"Cu–O": 1.93, "Cm–O": 2.32, "La–O": 2.36, "Ba–O": 2.92}, "neighbours": {"Ba": "10 O (2 at 2.92, 4 at 2.96 and 4 at 2.97 Å)", "La": "8 O (2 at 2.36, 2 at 2.48 and 4 at 2.64 Å)", "Cu1 and Cu2": "4 O at 1.93 to 1.95 Å [CuO₄ square, angles 86 to 94°]", "Cm": "8 O (2 at 2.32, 2 at 2.51 and 4 at 2.59 Å)", "O1": "2 La at 2.48 Å, 2 Cm at 2.51 Å and 2 Ba at 2.92 Å", "O2": "1 Cu at 1.93 Å, 1 La at 2.36 Å, 2 Cm at 2.59 Å and 2 Ba at 2.97 Å", "O3": "1 Cu at 1.95 Å, 1 Cm at 2.32 Å, 2 La at 2.64 Å and 2 Ba at 2.96 Å"}, "shortest_distances_of_other_pairs_Å": {"Cm–Cm": 3.28, "La–La": 3.35, "Cu–Cm": 3.35, "La–Cu": 3.37, "Ba–Cu": 3.38, "La–Cm": 3.53, "Ba–La": 3.83, "Ba–Cm": 3.85}, "lowest_mixture_of_other_formulas": [{"formula": "BaCuCm2O5", "space_group": "P4/mbm", "share_of_atoms": 0.5, "formation_energy_eV_per_atom": -2.87, "structure_is_by_analogy": true}, {"formula": "BaLa2CuO5", "space_group": "P4/mbm", "share_of_atoms": 0.5, "formation_energy_eV_per_atom": -2.959, "structure_is_from": "our own calculations"}], "energy_above_that_mixture_meV_per_atom": 6}, "notes_on_the_results": {"notes": ["Through its 10 O, Ba shares faces with 4 La and 4 Cm, edges with 4 Ba and 4 Cu, and corners with 2 Ba, 4 La and 4 Cm. Through its 8 O, La shares faces with 4 Ba, 1 La and 4 Cm, edges with 2 Cu, and corners with 4 Ba, 2 La and 2 Cu. Through its 4 O, Cu1 shares edges with 4 Ba and 4 La, and corners with 4 Cm. Through its 4 O, Cu2 shares edges with 4 Ba and 4 Cm, and corners with 4 La. Through its 8 O, Cm shares faces with 4 Ba, 4 La and 1 Cm, edges with 2 Cu, and corners with 4 Ba, 2 Cu and 2 Cm.", "The formation energy is relative to bcc Ba, double hcp La, Cu's fitted energy, antiferromagnetic distorted double hcp Cm and O₂'s fitted energy.", "The relaxed crystal is itself among the listed phases, one built by analogy with a form of BaLaSmCuO₅.", "Occupations of the d shells' natural orbitals, out of 1 for each spin, with U = 3 eV on Cu: Cu1, majority 1.00 × 2, 0.99 × 2, 0.97 and minority 1.00 × 2, 0.99, 0.96, 0.45; Cu2, majority 1.00 × 2, 0.99 × 2, 0.97 and minority 1.00 × 2, 0.99, 0.96, 0.43.", "The electrons with a U may settle in several states, and this is the lowest that a search found in this cell.", "Its band edges weren't searched for again with spin–orbit coupling, so its gap with that may be too wide."]}, "run_times": {"relaxation_and_ground_state": ["r²SCAN+U single point, 18 runs (spin-polarised): from 58 s (18 atoms, 32 k-points, light settings) to 2.1 min (36 atoms, 16 k-points, light settings) on 4 vCPUs (Intel Xeon), summing to 30 min.", "r²SCAN+U single point, 11 runs (spin-polarised): from 11 s (36 atoms, 16 k-points, light settings) to 2.8 min (36 atoms, 80 k-points) on 16 vCPUs, summing to 9.6 min.", "r²SCAN+U search for the lowest filling of the orbitals, 2 runs (spin-polarised, light settings): 88 s (36 atoms, 9 k-points) and 1.8 min (18 atoms, 3×3×3 k-mesh) on 4 vCPUs (Intel Xeon).", "r²SCAN+U relaxation, 3 runs (spin-polarised): from 34 s (18 atoms, 32 k-points, 6 steps) to 4.0 min (36 atoms, 18 k-points, 6 steps) on 16 vCPUs, summing to 7.0 min.", "r²SCAN+U single point with band energies, 3 runs (36 atoms, spin-polarised): from 1.7 min (12 k-points, bands at 12 k-points) to 7.4 min (80 k-points, bands at 51 k-points) on 16 vCPUs (Intel Xeon), summing to 14 min.", "r²SCAN+U+SOC single point with band energies (36 atoms, 12 k-points, bands at 12 k-points): 12 min on 16 vCPUs (Intel Xeon).", "Together these used 14 vCPU-hours."]}}